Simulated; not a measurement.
{"step": "CCHC* → CHC* + C*", "covered_by": "CO*, 4 in the cell, or 3.9 a nm²", "face": "Ru(0001)", "about": "Part of a network of reactions for the thermal atomic layer deposition of Ru on itself. The slab was cut from the crystal at rev-vdW-DF2's lattice (a = 2.711, c = 4.276 Å), and is 6.4 Å thick, with its lowest 50% of atoms held. In rev-vdW-DF2's tests of this slab with Cl, CO and an adatom, a finer k-mesh than the energies' moved an energy of adsorption by up to 0.01 eV (0.5%), a wider cell (where the site was the same) by 0.01 eV (0.6%), and more held layers by 0.07 eV (3.3%), where the percentages are of those energies' mean size.", "method": "Plane-wave PAW DFT in our DFT code. rev-vdW-DF2 made the structures and vibrations, from starts that learned potentials proposed, and r²SCAN+rVV10, optB88-vdW and RPBE are single points on those structures. optB88-vdW is close kin to rev-vdW-DF2, so their agreement shows little. RPBE has no dispersion, so it binds large fragments too weakly, to the slab and to each other. A star marks what is adsorbed. Energies are electronic, with no zero-point energy unless they say so. PET-MAD ran with D3 dispersion. The slab is Ru64, with its lowest 32 atoms held, in a cell of 1.02 nm² by 22.5 Å, with a dipole correction. Its k-mesh is 2×2 shifted for structures and 3×3 shifted for energies, which are extrapolated from a Gaussian smearing of 0.2 eV. Each energy had a search for lower electronic states. rev-vdW-DF2's also tested for a magnet, and the other methods have spin only where it found one. In a bond or a structure the slab's atoms are marked (s) and the layer's (l), and z is from the slab's highest atom under the layer alone. Atoms count as bonded within 1.22 times the sum of their covalent radii plus 0.1 Å, and hollows of different stacking aren't told apart. Wavenumbers are with the slab held still, so by the reduced mass the stretch of a bond to one of its atoms is too low, by up to about half where that atom is much the lighter. The layer is held still too, so the stretch of a heavy atom's bond to one of its light atoms can be several times too low. The layer's copies are spectators, and whatever the equation names is added to them. Every structure has that same count, which stay whole on the slab but are arranged anew, and its energy is taken against the layer alone, as its own search arranged it, which needn't be the lowest way. What is added can squeeze the spectators into the rest of a small cell, which can cost more than on a wide face at this coverage. Only a metal atom that is added, bare or in a complex, may bond to spectators, and not if one of its ligands is their like. Any other bond to one counts as another species, and so as another step. Whether such a layer would form, or last at a process's temperature, isn't tested here. Each reactant and product is at its lowest found, in a cell of its own with the whole layer.", "the_layer_alone_in_rev-vdW-DF2": {"copies_by_their_bonds": {"C to 1 Ru": 4}}, "search": "The learned potential PET-MAD began 18 scans and 40 guesses with the bonds half made, tried tops in 64 further arrangements of the spectators, and refined the lowest. DFT tried 3 of its lowest paths, and a lower one may exist. Moves between sites, of the spectators too, are taken to be faster than the step.", "known_errors": ["Against 15 barriers of small molecules on Ru, Rh, Ir and NiAl, derived from measurements (three are those of functionals that match molecular beams, one of them RPBE), the mean absolute error was 0.41 eV (46% of the mean size) in rev-vdW-DF2, 0.50 (55%) in r²SCAN+rVV10, 0.35 (39%) in optB88-vdW and 0.16 (18%) in RPBE. On average rev-vdW-DF2 put the 7 from the gas 0.56 eV (77%) too low, the 5 splittings on the surface 0.29 eV (31%) too low and the 3 recombinations 0.28 eV (22%) too high. In rev-vdW-DF2, 29 differences between them of over 0.2 eV (0.87 on average) were 58% off, and 86% had the right sign. So rev-vdW-DF2 missed our pass mark (0.2 eV and 25%, with differences under 50% off and 85% right in sign). RPBE met it. Trends between faces are barely tested. No measured case had a halogen, a precursor or a large ligand, or was on Mo or a silicide.", "That check is of clean faces. Among spectators only two values were checked, water's binding among O on Ru and CO's barrier to burning among O on Rh (with 0.44 of a layer, against the measured 0.5), and the mean absolute error was 0.18 eV (20% of the mean size) in rev-vdW-DF2, 0.33 (37%) in r²SCAN+rVV10, 0.18 (21%) in optB88-vdW and 0.27 (30%) in RPBE. These are too few for a pass.", "A lower arrangement may exist. A fragment that is no step's reactant has seldom had such a start.", "Of 161 random states and tops on covered faces, a search twice as long from another seed found one lower by over 0.1 eV for 29 (18%), by 1.12 eV at most, and only a higher one for 25. It found one for 1 of the 2 that had none.", "In 14 random cases with no spin in the narrower cells, VASP's r²SCAN+rVV10 gave the saddles' heights over their two ends within 0.008 eV of this program's on average (1.0% of their mean size), and 0.04 eV at worst."], "outcome": "The top is a saddle that was converged on DFT's forces, with a negative curvature along its mode. DFT relaxations from its two sides gave the structures before and after it. Those could stop at 0.05 eV/Å, so either may be a shelf and no true minimum.", "top_above_the_reactants_eV": {"covered": {"rev-vdW-DF2": 1.04, "r²SCAN+rVV10": 1.0, "optB88-vdW": 0.98, "RPBE": 0.94, "range": "0.10 eV, 10% of their mean size (0.06 eV without RPBE)"}, "clean": {"rev-vdW-DF2": 0.91, "r²SCAN+rVV10": 0.86, "optB88-vdW": 0.95, "RPBE": 0.96}}, "top_above_the_products_eV": {"covered": {"rev-vdW-DF2": 1.2, "r²SCAN+rVV10": 1.28, "optB88-vdW": 1.11, "RPBE": 1.01, "range": "0.27 eV, 23% of their mean size (0.17 eV without RPBE)"}, "clean": {"rev-vdW-DF2": 1.23, "r²SCAN+rVV10": 1.34, "optB88-vdW": 1.25, "RPBE": 1.23}}, "reaction_energy_eV": {"covered": {"rev-vdW-DF2": -0.16, "r²SCAN+rVV10": -0.29, "optB88-vdW": -0.12, "RPBE": -0.07, "range": "0.22 eV, 138% of their mean size (0.17 eV without RPBE)", "signs": "agree"}, "clean": {"rev-vdW-DF2": -0.33, "r²SCAN+rVV10": -0.47, "optB88-vdW": -0.3, "RPBE": -0.27}}, "rise_of_the_top_from_the_clean_face_eV": {"rev-vdW-DF2": 0.16, "r²SCAN+rVV10": 0.22, "optB88-vdW": 0.12, "RPBE": 0.32, "range": "0.20 eV, 98% of their mean size (0.10 eV without RPBE)", "signs": "agree"}, "rates": {"about": "By transition-state theory, at kT/h over the highest in free energy of the top and the two sides, with no tunnelling, diffusion or count of equivalent paths. Where two fragments meet, a constant is per site, and is to be multiplied by both coverages. The adsorbate's atoms vibrate harmonically on a rigid slab, with imaginary modes and those under 50 cm⁻¹ raised to that, which understates the entropy of what is loosely bound. They leave out the layer's own vibrations and the entropy of its arrangements.", "°C": [200, 300, 400], "forward": {"rev-vdW-DF2_zero_point_change_to_the_top_eV": -0.09, "rev-vdW-DF2_prefactor_over_the_top_at_300_°C_per_s": "1.7e+13", "log10_rate_constant_per_s": {"rev-vdW-DF2": [3.0, 4.9, 6.2], "r²SCAN+rVV10": [3.5, 5.2, 6.5], "optB88-vdW": [3.6, 5.4, 6.6], "RPBE": [4.1, 5.7, 6.9], "range": [1.1, 0.8, 0.7], "range_without_RPBE": [0.6, 0.5, 0.4]}}, "backward": {"rev-vdW-DF2_zero_point_change_to_the_top_eV": -0.03, "rev-vdW-DF2_prefactor_over_the_top_at_300_°C_per_s": "8.5e+12", "log10_rate_constant_per_s": {"rev-vdW-DF2": [0.4, 2.7, 4.2], "r²SCAN+rVV10": [-0.5, 1.9, 3.6], "optB88-vdW": [1.4, 3.4, 4.9], "RPBE": [2.4, 4.2, 5.6], "range": [2.9, 2.3, 2.0], "range_without_RPBE": [1.9, 1.5, 1.3]}}}, "in_rev-vdW-DF2": {"apart": {"CCHC*": "C to 3 Ru (×2); C to 1 Ru", "C*": "C to 3 Ru", "CHC*": "C to 3 Ru (×2)"}, "along_the_path": {"before": {"eV_against_the_top_on_the_structures_mesh": -0.92, "parting_C1–C2_Å": 1.46, "bonded": "C to 3 Ru (×2); C to 1 Ru"}, "top": {"eV_against_the_top_on_the_structures_mesh": 0.0, "parting_C1–C2_Å": 2.08, "bonded": "C to 3 Ru (×2); C to 1 Ru"}, "after": {"eV_against_the_top_on_the_structures_mesh": -0.86, "parting_C1–C2_Å": 3.23, "bonded": "C to 3 Ru (×2); C to 2 Ru"}}, "at_the_top": {"bonds_to_the_slab_Å": {"C1–Ru(s)": [1.9, 1.95, 2.04], "C2–Ru(s)": [2.06], "C4–Ru(s)": [2.02, 2.04, 2.17]}, "own_bonds_Å": {"C2–H3": 1.09, "C2–C4": 1.35}, "bader_charge_e": -1.0, "bader_charges_e": {"C1": -0.56, "C2": -0.19, "H3": 0.16, "C4": -0.41}, "work_function_eV": {"the_layer_alone": 5.94, "with_it": 5.73}, "wavenumbers_cm-1": "347i 255 351 385 433 476 492 556 650 898 1311 3154", "to_the_nearest_spectators_Å": ["C2–C(l) 3.40", "C4–C(l) 4.10", "C1–C(l) 4.16"], "structure_Å": "C1 0.00 0.00 1.03; C2 -0.44 1.84 1.90; H3 0.00 1.75 2.89; C4 -1.44 2.47 1.24; Ru(s) -1.38 -0.73 -0.06; Ru(s) 0.09 1.71 -0.09; Ru(s) 1.46 -0.70 -0.05; Ru(s) -2.74 1.67 -0.08; Ru(s) -1.30 4.05 -0.05; C(l) 2.96 1.74 1.87; C(l) -4.23 -0.47 1.87; C(l) 2.73 -3.01 1.90"}}, "run_times": ["a search for a fragment's layers with the learned potential PET-MAD (104 atoms): 2,716 s on 16 vCPUs (AMD EPYC).", "anneals by molecular dynamics, and relaxations with a learned potential, and not DFT (72 atoms): 202 s on one shared H100.", "relaxations with a learned potential, and not DFT (72 atoms): 1 s on one shared H100.", "rev-vdW-DF2 relaxation of a slab in our DFT code, 4 runs (72 atoms): 74 to 137 s each on 16 vCPUs (AMD EPYC).", "rev-vdW-DF2 single point on a slab in our DFT code, with a search for lower electronic states, 3 runs (72 to 76 atoms): 20 to 278 s each on 16 vCPUs (AMD EPYC, Intel Xeon).", "a search for a fragment's poses with the learned potential PET-MAD (68 atoms): 120 s on 16 vCPUs (AMD EPYC).", "a search for a step's saddles with the learned potential PET-MAD, 2 runs (68 to 76 atoms): 472 to 768 s each on 16 vCPUs (AMD EPYC).", "a search for a fragment's poses among spectators with the learned potential PET-MAD (76 atoms): 242 s on 16 vCPUs (AMD EPYC).", "rev-vdW-DF2 search for a saddle and its ends in our DFT code, with the learned potential PET-MAD choosing the steps (76 atoms): 678 s on 16 vCPUs (AMD EPYC).", "r²SCAN+rVV10 single point on a slab in our DFT code, with a search for lower electronic states, 2 runs (72 to 76 atoms): 102 to 160 s each on 16 vCPUs (AMD EPYC).", "optB88-vdW single point on a slab in our DFT code, with a search for lower electronic states, 2 runs (72 to 76 atoms): 41 to 59 s each on 16 vCPUs (AMD EPYC).", "RPBE single point on a slab in our DFT code, with a search for lower electronic states, 2 runs (72 to 76 atoms): 32 to 39 s each on 16 vCPUs (AMD EPYC).", "rev-vdW-DF2 force constants of an adsorbate by finite differences in our DFT code (76 atoms): 878 s on 16 vCPUs (Intel Xeon)."]}